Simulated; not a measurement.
{"formula": "KAlSiO4", "space_group": "P31c", "property": "a calculation that gave no result", "of": {"calculation": "a switching path"}, "method": {"name": "a switching path, for the crystal as relaxed in r²SCAN", "program": "The DFT code for the ground state"}, "notes": ["The remaining notes are on the crystal's structure and ground state.", "The gap in r²SCAN is typically 20 to 30% too narrow, by our tests."], "structure": {"cell": {"a": 5.147, "c": 8.774}, "sites": [["K", "2a", 0, 0, 0], ["Al", "2b", "1/3", "2/3", 0.1929], ["Si", "2b", "1/3", "2/3", 0.8107], ["O", "2b", "1/3", "2/3", 0.9951], ["O", "6c", 0.0149, 0.3909, 0.7526]], "relaxed_in": "r²SCAN", "starting_structure": "a measured one from the Crystallography Open Database"}, "ground_state": {"method": "r²SCAN", "program": "dft", "energy_above_hull_meV_per_atom": 0, "magnetic_order": "none"}, "notes_on_the_results": {"notes": ["The polarisation would be the change from a reference, a non-polar structure halfway to the reversed crystal, and each one that DFT was given couldn't be relaxed, or changed too far as it relaxed. The search found only far references, which take a large shear, or a shift of over 1.2 Å for some atom or 0.56 Å as a root mean square. A real crystal may well not switch by so long a route. Of five far references that were found, DFT was given only the nearest two."]}, "run_times": {"this_calculation": ["The learned potential PET-OMat, screening of polarisation-switching paths (14 atoms, 5 paths): 31 s on 4 vCPUs (AMD EPYC).", "r²SCAN relaxation, 4 runs (14 atoms): from 3 s (81 k-points, 2 steps) to 9 s (48 k-points, 15 steps) on 16 vCPUs, summing to 22 s.", "r²SCAN single point, 2 runs (14 atoms): 11 s (240 k-points) and 11 s (225 k-points) on 4 vCPUs (AMD EPYC).", "Together these used 9.4 vCPU-minutes."]}}